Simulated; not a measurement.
{"formula": "MgSiN2", "space_group": "Pna2_1", "property": "point defect", "of": {"defect": "Si vacancy"}, "method": {"name": "r²SCAN supercell at one k-point, searched from several starting structures in PBEsol, corrected for its size, and set against HSE06's band edges", "program": "VASP 6.6.1, with our DFT code for the band edges and the permittivity, and pydefect 0.10.1 for the correction", "known_error": "This sort of defect wasn't checked systematically, but donors' levels deeper than 0.1 eV were 0.4 eV from measured ones on average, and anion vacancies' 0.6 eV, and localised holes were up to 0.8 eV too deep; formation energies were 0.5 eV off for Schottky and Frenkel pairs, nearly all in halides, and a like calculation of neutral oxygen vacancies was 0.8 eV off."}, "notes": ["Charges from +4 to −4 were calculated, in a supercell of 64 atoms whose images lie 9.7 Å apart. There, at one mean-value k-point, away from Γ, VASP relaxed 71 defect structures with PBEsol, and then, with r²SCAN, the best at each charge that the defect held. A relaxation stops, often at its first step in the second functional, once it is predicted to gain under 4 meV more in the first or 8 meV in the second, and that gain is counted. One that runs out of steps may have up to 50 meV left. The size correction (after Kumagai and Oba) uses a static permittivity of 7.5 to 9.3 by axis.", "At a charge of −2 or above, the vacancy's holes can bond the anions around it in many ways. So further starting structures brought those anions together, or moved one towards the empty site. The most promising new structures, if any, were also relaxed in r²SCAN, and count where it finds them clearly lower. A still lower one isn't ruled out.", "The remaining notes are on the crystal's structure and ground state.", "The gap in r²SCAN is typically 20 to 30% too narrow, by our tests."], "caution": "Some of these results are doubtful; see the notes after them.", "structure": {"cell": {"a": 5.272, "b": 6.453, "c": 4.985}, "sites": [["Mg", "4a", 0.0846, 0.1228, 0], ["Si", "4a", 0.0701, 0.6254, 0.0124], ["N", "4a", 0.0484, 0.5953, 0.3594], ["N", "4a", 0.1094, 0.1557, 0.4229]], "relaxed_in": "r²SCAN", "starting_structure": "a calculated one from the Materials Project"}, "values": {"host_band_gap_eV": 5.53, "stable_charges": null, "transition_levels": [{"charges": "-2/-3", "above_valence_band_eV": null, "below_conduction_band_eV": null}, {"charges": "-3/-4", "above_valence_band_eV": 4.56, "below_conduction_band_eV": 0.97, "kind": "hole localised at the defect"}], "formation_energy_with_fermi_level_at_valence_band_top_eV": {"+2": 4.96, "+1": 6.44, "-2": null, "-3": 16.74, "-4": 21.3}, "formation_energy_with_fermi_level_in_mid_gap_eV": 8.45, "growth_for_these_energies": {"favours_the_defect": "most", "chemical_potentials_from_elements_at_0_K_eV": {"Si": -2.57}, "in_equilibrium_with": ["N₂ gas at 1000 K and 1 bar", "solid Mg₃N₂ from the Materials Project"]}, "opposite_growth": {"chemical_potentials_from_elements_at_0_K_eV": {"Si": 0.0}, "in_equilibrium_with": ["elemental Si"], "adds_to_formation_energy_eV": 2.57}, "unpaired_electrons": {"-3": 1, "-4": 0}}, "ground_state": {"method": "r²SCAN", "program": "our DFT code", "energy_above_hull_meV_per_atom": 0, "magnetic_order": "none"}, "notes_on_the_results": {"notes": ["Aligned by the mean electrostatic potential, HSE06's valence-band top lies 0.67 eV below r²SCAN's, and its conduction-band bottom 0.09 eV above r²SCAN's, whose gap is 4.77 eV with the supercell's settings. Unless it is said below, a deep level stays put while those edges move, so its depth changes by that edge's shift.", "At the level (−3/−4) the hole is localised on a single N (one with 2 Mg and 1 Si neighbours). Its energy is taken from the orbital that it empties, in the distorted cell with that orbital filled, since r²SCAN would spread it out, and moves with the valence-band top from r²SCAN to HSE06.", "At a charge of −4, its 4 nearest N (at first 1.73 to 1.76 Å away) move about 0.25 Å outwards. At a charge of +1, with one unpaired electron and 67% of the atoms' spin on one N, one N atom nearby moves 1.7 Å, into the empty site, and then has 2 N at 1.40 to 1.44 Å. At a charge of +2, one N atom nearby moves 1.9 Å, into the empty site, and then has 3 N at 1.51 Å. At a charge of −3 the defect has the localised hole. 72% of its orbital is on one N, with 8% on another N nearby. The first N's bond to Si, of 1.61 Å, lengthens by 0.06 Å, and its 2 bonds to Mg, of 1.90 to 1.93 Å, lengthen by 0.06 Å.", "The following capture's numbers are only for information, and aren't settled, since it isn't known whether both of its states are stable. At a charge of +2 the defect can capture an electron from the conduction-band bottom, which frees 4.05 eV. The atoms then rearrange, by 11.3 amu^½ Å in mass-weighted distance, and give 1.44 eV to phonons, so the emission peaks at 2.60 eV. Of that relaxation, 0.21 eV is the correction for the cell's size, mostly for the ions' polarisation beyond it. The motion and its forces are only those within the cell. An atom moves by 1.5 Å or more, so that distance is too long if a like site lies nearer. By the forces that set off that motion, the phonons' mean energy is 50 meV, and so the Huang–Rhys factor is 29. That makes the band 0.63 eV wide at half its height in the cold, and 0.73 eV at 300 K. The two states' parabolas cross 1.2 eV up, which is the classical barrier to capture without light. Any error in HSE06's gap passes into these energies.", "These further numbers aren't settled. States at a charge of +4, +3, 0, −1 and −2 aren't counted, since this method can't put a further, loosely held hole on the same footing as the trapped first one. If they are counted, then by r²SCAN's own states, at +4, +3, +2, +1, 0, −1, −2, −3 and −4, without the trapped one, (+4/+3) lies 0.27 eV above the valence-band top, (+3/+2) lies 1.02 eV above the valence-band top, (+1/−1) lies 2.05 eV above the valence-band top, the metastable (+1/0) lies 2.37 eV above the valence-band top, (−1/−2) lies 2.54 eV below the conduction-band bottom and (−2/−3) lies 2.12 eV below the conduction-band bottom. The formation energy in mid-gap is then 7.78 eV, under the conditions of growth that favour the defect most.", "With the Fermi level at the conduction-band bottom, Mg on Si's site and a distant vacancy of Mg together cost 4.8 eV less, so there this vacancy may turn into such a pair. Whether a charge more positive than −2 is stable isn't known, since that turns on an energy that this method can't give.", "These numbers aren't settled, and are only for information. The charges that came out stable are +2, +1, −3 and −4. With the Fermi level at the valence-band top, the formation energy came out at 16.49 eV or less at a charge of −2. A bound isn't a run's energy, but that of the next charge with a weakly bound carrier added. Counted from the valence-band top, the runs put the level (+2/+1) at 1.48 eV and the level (+1/−3) at 2.57 eV.", "N₂ is taken as no richer than at 1000 K and 1 bar, and all else is at 0 K. With the Fermi level less than 0.21 eV below the conduction-band bottom its energy is below zero, so it would form until it had pushed the Fermi level back.", "The size correction reaches 5.6 eV, so the energy at a charge of −4 is less sure. At a charge of +2 it has in effect become N on Si's site beside a vacancy of N. No barrier to that change was calculated, so a plain vacancy may persist, with other levels. Only the nearest neighbours are listed, so longer bonds may be left out. HSE06 often makes so wide a gap too narrow, by a few tenths of an eV or, in the widest, by over 2 eV, so levels may lie further from one edge or both than is given, and one just inside the true gap may be missed. The edges' error also passes into the formation energies of charged states, and of those with a shallow or localised carrier.", "The remaining notes are on the crystal's structure and ground state.", "Learned potentials relaxed some other structures of this formula and put them higher, and DFT didn't calculate them, so one may still be lower."]}, "run_times": {"this_property": ["Our DFT code, r²SCAN single point (16 atoms, 72 k-points): 10 s on 4 vCPUs (AMD EPYC).", "Our DFT code, HSE06 single point with band energies (16 atoms, 36 k-points, bands at 1 k-point): 24 s on 16 vCPUs (AMD EPYC).", "Our DFT code, r²SCAN single point with band energies (16 atoms, 108 k-points, bands at 4 k-points): 11 s on 4 vCPUs (AMD EPYC).", "Our DFT code, r²SCAN DFPT Γ-point phonons, permittivity and Born charges with their ground state (16 atoms, 72 k-points, further k-points of its own for the field's response): 35 s on 16 vCPUs (Intel Xeon).", "pydefect, finite-size charge corrections, 77 runs: 2 to 3 s each on 4 vCPUs, summing to 2.7 min.", "Its runs, timed or not, include those on the perfect crystal, and any on an element, but not those behind its hull of competing phases."]}}